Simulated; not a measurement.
{"formula": "LaTeCl", "space_group": "P4/nmm", "property": "electronic permittivity and Born charges", "method": {"name": "HSE06 perturbation theory, with the ions held, on the structure from r²SCAN+rVV10", "program": "dft", "known_error": "In our tests of HSE06 on 19 crystals without moments, the electronic permittivity was typically 2% from the measured one, and at worst 35% too low."}, "notes": ["The indices and the reflectance, at normal incidence, hold well below the gap and above the vibrations, and the polarisability is by Clausius and Mossotti's relation. A single permittivity is a mean over directions, and the single index and the reflectance follow from the mean electronic permittivity. The principal indices are listed lowest first, and the birefringence is their spread.", "Tensors have x along a and y in the plane of a and b, and a Born tensor is that of the atom at its site's listed position, with a row for each direction of the field.", "The structure's stability wasn't tested in HSE06.", "The values leave out spin–orbit coupling.", "The remaining notes are on the crystal's structure and ground state.", "With spin–orbit coupling a gap in r²SCAN+rVV10 is usually too narrow, so it needn't be nearer the real one than the gap without."], "caution": "Some of these results are doubtful; see the notes after them.", "values": {"electronic_permittivity": 7.17, "refractive_index": 2.68, "principal_refractive_indices": [2.524, 2.75, 2.75], "birefringence": 0.226, "reflectance_below_the_gap": 0.208, "electronic_polarisability_Å3_per_formula_unit": 13.7, "electronic_permittivity_tensor": [[7.56, 0, 0], [0, 7.56, 0], [0, 0, 6.37]], "born_charges_e": [{"site": "La", "mean": 4.14, "tensor": [[4.23, 0, 0], [0, 4.23, 0], [0, 0, 3.97]]}, {"site": "Te", "mean": -2.42, "tensor": [[-2.85, 0, 0], [0, -2.85, 0], [0, 0, -1.56]]}, {"site": "Cl", "mean": -1.73, "tensor": [[-1.38, 0, 0], [0, -1.38, 0], [0, 0, -2.41]]}]}, "structure": {"origin_choice": 2, "cell": {"a": 4.535, "c": 8.274}, "sites": [["La", "2c", 0.25, 0.25, 0.241], ["Te", "2c", 0.25, 0.25, 0.6389], ["Cl", "2a", 0.75, 0.25, 0]], "relaxed_in": "r²SCAN+rVV10", "starting_structure": "a calculated one from the Materials Project"}, "ground_state": {"method": "r²SCAN+rVV10", "program": "dft", "energy_above_hull_meV_per_atom": 0, "magnetic_order": "none"}, "notes_on_the_results": {"notes": ["Where the gap without exact exchange is narrow or closed, as it is here, HSE06's electronic permittivity can be far off.", "The remaining notes are on the crystal's structure and ground state.", "At its size, the gap in r²SCAN+rVV10 is typically 20 to 40% too narrow, by our tests, and can be under half the real one."]}, "run_times": {"this_property": ["HSE06 single point (6 atoms, 75 k-points): 39 s on 16 vCPUs (AMD EPYC).", "HSE06 DFPT permittivity and Born charges with their ground state (6 atoms, 75 k-points, 600-point k-mesh for the field's response in a reduced basis, 18-point k-mesh for the exact exchange in that response): 6.8 min on 16 vCPUs (AMD EPYC).", "Together these used 2.0 vCPU-hours."]}}